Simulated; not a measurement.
{"formula": "ZnCN2", "space_group": "I-42d", "property": "band gap under pressure", "method": {"name": "r²SCAN, from cells of slightly less and more volume with the shape and atoms relaxed, at 0 K", "program": "dft", "known_error": "In our tests of r²SCAN on nine mostly stiff crystals without moments, the gap's dE/d ln V was on average 1.0 eV from the measured one and its dE/dP 7 meV per GPa, though a soft crystal's error per GPa can be many times that."}, "notes": ["The remaining notes are on the crystal's structure and ground state.", "The gap in r²SCAN is typically 20 to 30% too narrow, by our tests."], "caution": "The crystal's structure or ground state is in some doubt; see the notes after the results.", "structure": {"cell": {"a": 8.785, "c": 5.412}, "sites": [["Zn", "8d", 0.0464, 0.25, 0.125], ["C", "8d", 0.5686, 0.25, 0.125], ["N", "16e", 0.0724, 0.6913, 0.4201]], "relaxed_in": "r²SCAN", "starting_structure": "a measured one from the Crystallography Open Database"}, "values": {"gap_slope_with_pressure_meV_per_GPa": 35.3, "gap_slope_with_log_volume_eV": -2.05, "least_direct_gap_slope_with_log_volume_eV": -1.88, "hydrostatic_bulk_modulus_GPa": 58.0}, "ground_state": {"method": "r²SCAN", "program": "dft", "energy_above_hull_meV_per_atom": 0, "band_gap_eV": 3.86, "magnetic_order": "none"}, "notes_on_the_results": {"notes": ["With 2% less and more volume (steps of 0.02 in ln V), and the shape and atoms relaxed, the pressure changes by +1.17 and −1.15 GPa, which is a bulk modulus of 58.0 GPa. Each 1% of volume changes a by 0.63% and c by −0.26%.", "The r²SCAN gap changes by +40 meV when squeezed and by −42 meV when stretched, so dE/d ln V is −2.05 eV and dE/dP is 35.3 meV per GPa.", "The least direct gap changes by +37 meV when squeezed and by −38 meV when stretched, so its dE/d ln V is −1.88 eV and its dE/dP is 32.5 meV per GPa.", "The remaining notes are on the crystal's structure and ground state.", "Learned potentials relaxed some other structures of this formula and put them higher, and DFT didn't calculate them, so one may still be lower."]}, "run_times": {"this_property": ["r²SCAN relaxation in a fixed cell, 7 runs (16 atoms, 180 k-points): from 10 s (3 steps) to 38 s (6 steps) on 16 vCPUs, summing to 1.9 min.", "r²SCAN single point with band energies, 3 runs (16 atoms, 45 k-points, bands at 26 k-points): 17 to 18 s each on 4 vCPUs (Intel Xeon), summing to 53 s.", "Together these used 35 vCPU-minutes."]}}